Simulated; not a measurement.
{"series": "dissociative adsorption, as the crystal changes (reaction: Si₂H₆(g) → Si₂H₅* + H*; face: (001)-2×1; cover of the other sites: none; site: the two atoms of one dimer; strain: strained by −1.5% in its plane)", "what_changes": "the crystal", "about": "These values are gathered from the members' own records, and the series may have further members that aren't given here. A pair of members is compared in the methods that have both. The methods disagree on it if two put it in opposite orders, each by more than any stated margin, and it's otherwise too close to tell if one is within that margin. Signs are counted likewise. A percentage is null where the mean size is within the margin. Agreement between methods doesn't show that they're right.", "quantities": [{"quantity": "the barrier from the lowest earlier minimum on the surface to the saddle, in eV", "methods_and_checks": ["Plane-wave PAW DFT on slabs in the DFT code, with no zero-point terms. A learned potential proposed the structures, r²SCAN+rVV10 converged them, and any other method is a single point on those. This sort of step missed our check against measurements. Against 3 measured activation energies of hydrides' and HCl's sticking on Si(001) and Ge(001), with zero-point terms added and the lowest of our mechanisms for each, r²SCAN+rVV10 was off by 0.33 eV on average (98% of their mean size), and too low in each. On the same structures the error was 0.26 eV (77%) in HSE06-D3(BJ), 0.21 eV (62%) in rev-vdW-DF2, 0.19 eV (57%) in RPBE. An apparent activation energy of sticking is only a rough measure of the saddle's energy from the gas. RPBE has no dispersion term, so can put a state that dispersion binds, as it does a large adsorbed molecule, far too high. The methods' agreement is therefore also counted without it."], "members": [{"member": "Ge, at the two atoms of one dimer (bare Ge and bare Ge)", "r²SCAN+rVV10": 0.5, "HSE06-D3(BJ)": 0.66, "rev-vdW-DF2": 0.59, "RPBE": 0.38}, {"member": "Si, at the two atoms of one dimer (bare Si and bare Si)", "r²SCAN+rVV10": 0.18, "HSE06-D3(BJ)": 0.23, "rev-vdW-DF2": 0.26, "RPBE": 0.2}], "agreement": {"margin": 0.03, "all methods but RPBE": {"on_each_member's_sign": {"agree": 2, "disagree": 0}, "on_each_pair's_order": {"agree": 1, "disagree": 0}}, "all methods": {"on_each_member's_sign": {"agree": 2, "disagree": 0}, "on_each_pair's_order": {"agree": 1, "disagree": 0}}, "HSE06-D3(BJ) against r²SCAN+rVV10": {"on_each_member's_sign": {"agree": 2, "disagree": 0}, "on_each_pair's_order": {"agree": 1, "disagree": 0}, "mean_difference": 0.105, "mean_absolute_difference_as_percent_of_the_mean_size": 30.9, "mean_absolute_difference_in_changes_between_members_as_percent_of_their_mean_size": 34.4}, "rev-vdW-DF2 against r²SCAN+rVV10": {"on_each_member's_sign": {"agree": 2, "disagree": 0}, "on_each_pair's_order": {"agree": 1, "disagree": 0}, "mean_difference": 0.085, "mean_absolute_difference_as_percent_of_the_mean_size": 25.0, "mean_absolute_difference_in_changes_between_members_as_percent_of_their_mean_size": 3.1}, "RPBE against r²SCAN+rVV10": {"on_each_member's_sign": {"agree": 2, "disagree": 0}, "on_each_pair's_order": {"agree": 1, "disagree": 0}, "mean_difference": -0.05, "mean_absolute_difference_as_percent_of_the_mean_size": 20.6, "mean_absolute_difference_in_changes_between_members_as_percent_of_their_mean_size": 43.8}}}, {"quantity": "the largest rise on the whole way from the reactants to the products, any desorption included, in eV", "methods_and_checks": ["Plane-wave PAW DFT on slabs in the DFT code, with no zero-point terms. A learned potential proposed the structures, r²SCAN+rVV10 converged them, and any other method is a single point on those. This sort of step missed our check against measurements. Against 3 measured activation energies of hydrides' and HCl's sticking on Si(001) and Ge(001), with zero-point terms added and the lowest of our mechanisms for each, r²SCAN+rVV10 was off by 0.33 eV on average (98% of their mean size), and too low in each. On the same structures the error was 0.26 eV (77%) in HSE06-D3(BJ), 0.21 eV (62%) in rev-vdW-DF2, 0.19 eV (57%) in RPBE. An apparent activation energy of sticking is only a rough measure of the saddle's energy from the gas. RPBE has no dispersion term, so can put a state that dispersion binds, as it does a large adsorbed molecule, far too high. The methods' agreement is therefore also counted without it."], "members": [{"member": "Ge, at the two atoms of one dimer (bare Ge and bare Ge)", "r²SCAN+rVV10": 0.5, "HSE06-D3(BJ)": 0.66, "rev-vdW-DF2": 0.59, "RPBE": 0.81}, {"member": "Si, at the two atoms of one dimer (bare Si and bare Si)", "r²SCAN+rVV10": 0.18, "HSE06-D3(BJ)": 0.23, "rev-vdW-DF2": 0.26, "RPBE": 0.34}], "agreement": {"margin": 0.03, "all methods but RPBE": {"on_each_member's_sign": {"agree": 2, "disagree": 0}, "on_each_pair's_order": {"agree": 1, "disagree": 0}}, "all methods": {"on_each_member's_sign": {"agree": 2, "disagree": 0}, "on_each_pair's_order": {"agree": 1, "disagree": 0}}, "HSE06-D3(BJ) against r²SCAN+rVV10": {"on_each_member's_sign": {"agree": 2, "disagree": 0}, "on_each_pair's_order": {"agree": 1, "disagree": 0}, "mean_difference": 0.105, "mean_absolute_difference_as_percent_of_the_mean_size": 30.9, "mean_absolute_difference_in_changes_between_members_as_percent_of_their_mean_size": 34.4}, "rev-vdW-DF2 against r²SCAN+rVV10": {"on_each_member's_sign": {"agree": 2, "disagree": 0}, "on_each_pair's_order": {"agree": 1, "disagree": 0}, "mean_difference": 0.085, "mean_absolute_difference_as_percent_of_the_mean_size": 25.0, "mean_absolute_difference_in_changes_between_members_as_percent_of_their_mean_size": 3.1}, "RPBE against r²SCAN+rVV10": {"on_each_member's_sign": {"agree": 2, "disagree": 0}, "on_each_pair's_order": {"agree": 1, "disagree": 0}, "mean_difference": 0.235, "mean_absolute_difference_as_percent_of_the_mean_size": 69.1, "mean_absolute_difference_in_changes_between_members_as_percent_of_their_mean_size": 46.9}}}, {"quantity": "the saddle's energy from the gas, in eV", "methods_and_checks": ["Plane-wave PAW DFT on slabs in the DFT code, with no zero-point terms. A learned potential proposed the structures, r²SCAN+rVV10 converged them, and any other method is a single point on those. This sort of step missed our check against measurements. Against 3 measured activation energies of hydrides' and HCl's sticking on Si(001) and Ge(001), with zero-point terms added and the lowest of our mechanisms for each, r²SCAN+rVV10 was off by 0.33 eV on average (98% of their mean size), and too low in each. On the same structures the error was 0.26 eV (77%) in HSE06-D3(BJ), 0.21 eV (62%) in rev-vdW-DF2, 0.19 eV (57%) in RPBE. An apparent activation energy of sticking is only a rough measure of the saddle's energy from the gas. RPBE has no dispersion term, so can put a state that dispersion binds, as it does a large adsorbed molecule, far too high. The methods' agreement is therefore also counted without it."], "members": [{"member": "Ge, at the two atoms of one dimer (bare Ge and bare Ge)", "r²SCAN+rVV10": -0.03, "HSE06-D3(BJ)": -0.11, "rev-vdW-DF2": 0.18, "RPBE": 0.81}, {"member": "Si, at the two atoms of one dimer (bare Si and bare Si)", "r²SCAN+rVV10": -0.45, "HSE06-D3(BJ)": -0.61, "rev-vdW-DF2": -0.33, "RPBE": 0.34}], "agreement": {"margin": 0.03, "all methods but RPBE": {"on_each_member's_sign": {"agree": 1, "disagree": 1}, "on_each_pair's_order": {"agree": 1, "disagree": 0}}, "all methods": {"on_each_member's_sign": {"agree": 0, "disagree": 2}, "on_each_pair's_order": {"agree": 1, "disagree": 0}}, "HSE06-D3(BJ) against r²SCAN+rVV10": {"on_each_member's_sign": {"agree": 1, "disagree": 0, "too_close_to_tell": 1}, "on_each_pair's_order": {"agree": 1, "disagree": 0}, "mean_difference": -0.12, "mean_absolute_difference_as_percent_of_the_mean_size": 50.0, "mean_absolute_difference_in_changes_between_members_as_percent_of_their_mean_size": 19.0}, "rev-vdW-DF2 against r²SCAN+rVV10": {"on_each_member's_sign": {"agree": 1, "disagree": 0, "too_close_to_tell": 1}, "on_each_pair's_order": {"agree": 1, "disagree": 0}, "mean_difference": 0.165, "mean_absolute_difference_as_percent_of_the_mean_size": 68.7, "mean_absolute_difference_in_changes_between_members_as_percent_of_their_mean_size": 21.4}, "RPBE against r²SCAN+rVV10": {"on_each_member's_sign": {"agree": 0, "disagree": 1, "too_close_to_tell": 1}, "on_each_pair's_order": {"agree": 1, "disagree": 0}, "mean_difference": 0.815, "mean_absolute_difference_as_percent_of_the_mean_size": 339.6, "mean_absolute_difference_in_changes_between_members_as_percent_of_their_mean_size": 11.9}}}, {"quantity": "the adsorption energy, in eV", "methods_and_checks": ["Plane-wave PAW DFT on slabs in the DFT code, with no zero-point terms. A learned potential proposed the structures, r²SCAN+rVV10 converged them, and any other method is a single point on those. This sort of step missed our check against measurements. Against 3 measured activation energies of hydrides' and HCl's sticking on Si(001) and Ge(001), with zero-point terms added and the lowest of our mechanisms for each, r²SCAN+rVV10 was off by 0.33 eV on average (98% of their mean size), and too low in each. On the same structures the error was 0.26 eV (77%) in HSE06-D3(BJ), 0.21 eV (62%) in rev-vdW-DF2, 0.19 eV (57%) in RPBE. An apparent activation energy of sticking is only a rough measure of the saddle's energy from the gas. RPBE has no dispersion term, so can put a state that dispersion binds, as it does a large adsorbed molecule, far too high. The methods' agreement is therefore also counted without it."], "members": [{"member": "Ge, at the two atoms of one dimer (bare Ge and bare Ge)", "r²SCAN+rVV10": -0.53, "HSE06-D3(BJ)": -0.76, "rev-vdW-DF2": -0.41, "RPBE": 0.43}, {"member": "Si, at the two atoms of one dimer (bare Si and bare Si)", "r²SCAN+rVV10": -0.63, "HSE06-D3(BJ)": -0.84, "rev-vdW-DF2": -0.6, "RPBE": 0.15}], "agreement": {"margin": 0.03, "all methods but RPBE": {"on_each_member's_sign": {"agree": 2, "disagree": 0}, "on_each_pair's_order": {"agree": 1, "disagree": 0}}, "all methods": {"on_each_member's_sign": {"agree": 0, "disagree": 2}, "on_each_pair's_order": {"agree": 1, "disagree": 0}}, "HSE06-D3(BJ) against r²SCAN+rVV10": {"on_each_member's_sign": {"agree": 2, "disagree": 0}, "on_each_pair's_order": {"agree": 1, "disagree": 0}, "mean_difference": -0.22, "mean_absolute_difference_as_percent_of_the_mean_size": 37.9, "mean_absolute_difference_in_changes_between_members_as_percent_of_their_mean_size": 20.0}, "rev-vdW-DF2 against r²SCAN+rVV10": {"on_each_member's_sign": {"agree": 2, "disagree": 0}, "on_each_pair's_order": {"agree": 1, "disagree": 0}, "mean_difference": 0.075, "mean_absolute_difference_as_percent_of_the_mean_size": 12.9, "mean_absolute_difference_in_changes_between_members_as_percent_of_their_mean_size": 90.0}, "RPBE against r²SCAN+rVV10": {"on_each_member's_sign": {"agree": 0, "disagree": 2}, "on_each_pair's_order": {"agree": 1, "disagree": 0}, "mean_difference": 0.87, "mean_absolute_difference_as_percent_of_the_mean_size": 150.0, "mean_absolute_difference_in_changes_between_members_as_percent_of_their_mean_size": 180.0}}}, {"quantity": "the reaction energy, in eV", "methods_and_checks": ["Plane-wave PAW DFT on slabs in the DFT code, with no zero-point terms. A learned potential proposed the structures, r²SCAN+rVV10 converged them, and any other method is a single point on those. This sort of step missed our check against measurements. Against 3 measured activation energies of hydrides' and HCl's sticking on Si(001) and Ge(001), with zero-point terms added and the lowest of our mechanisms for each, r²SCAN+rVV10 was off by 0.33 eV on average (98% of their mean size), and too low in each. On the same structures the error was 0.26 eV (77%) in HSE06-D3(BJ), 0.21 eV (62%) in rev-vdW-DF2, 0.19 eV (57%) in RPBE. An apparent activation energy of sticking is only a rough measure of the saddle's energy from the gas. RPBE has no dispersion term, so can put a state that dispersion binds, as it does a large adsorbed molecule, far too high. The methods' agreement is therefore also counted without it."], "members": [{"member": "Ge, at the two atoms of one dimer (bare Ge and bare Ge)", "r²SCAN+rVV10": -1.78, "HSE06-D3(BJ)": -1.94, "rev-vdW-DF2": -1.36, "RPBE": -0.68}, {"member": "Si, at the two atoms of one dimer (bare Si and bare Si)", "r²SCAN+rVV10": -2.51, "HSE06-D3(BJ)": -2.68, "rev-vdW-DF2": -2.28, "RPBE": -1.56}], "agreement": {"margin": 0.03, "all methods but RPBE": {"on_each_member's_sign": {"agree": 2, "disagree": 0}, "on_each_pair's_order": {"agree": 1, "disagree": 0}}, "all methods": {"on_each_member's_sign": {"agree": 2, "disagree": 0}, "on_each_pair's_order": {"agree": 1, "disagree": 0}}, "HSE06-D3(BJ) against r²SCAN+rVV10": {"on_each_member's_sign": {"agree": 2, "disagree": 0}, "on_each_pair's_order": {"agree": 1, "disagree": 0}, "mean_difference": -0.165, "mean_absolute_difference_as_percent_of_the_mean_size": 7.7, "mean_absolute_difference_in_changes_between_members_as_percent_of_their_mean_size": 1.4}, "rev-vdW-DF2 against r²SCAN+rVV10": {"on_each_member's_sign": {"agree": 2, "disagree": 0}, "on_each_pair's_order": {"agree": 1, "disagree": 0}, "mean_difference": 0.325, "mean_absolute_difference_as_percent_of_the_mean_size": 15.2, "mean_absolute_difference_in_changes_between_members_as_percent_of_their_mean_size": 26.0}, "RPBE against r²SCAN+rVV10": {"on_each_member's_sign": {"agree": 2, "disagree": 0}, "on_each_pair's_order": {"agree": 1, "disagree": 0}, "mean_difference": 1.02, "mean_absolute_difference_as_percent_of_the_mean_size": 47.8, "mean_absolute_difference_in_changes_between_members_as_percent_of_their_mean_size": 20.5}}}]}